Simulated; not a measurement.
{"formula": "Au", "space_group": "Fm-3m", "property": "surface energy and work function", "of": {"face": "(1 1 1)", "termination": "Au, with Au at 2.38 Å beneath it as cut"}, "method": {"name": "r²SCAN on a slab", "program": "dft", "known_error": "In our r²SCAN tests, work functions were 0.2 eV too low on average and up to 0.7 (37 faces of 16 crystals), and five elements' mean surface energies within 21% of measurement; compounds' are untested."}, "notes": ["The surface stress is rough: in our test on one face of a metal, it went from 0.8 to 1.9 N/m with the mesh and the thickness.", "The cut breaks 40.7 Au–Au (2.92 Å) bonds per nm², for the two new faces together.", "The slab is bare and stoichiometric. A learned potential (PET-OMat) chose its cut and starting positions, from which r²SCAN relaxed it. A reconstruction may have been missed, and no other thickness was tried.", "The values leave out spin–orbit coupling."], "values": {"surface_energy_J_per_m2": 0.87, "work_function_eV": 5.21, "tensile_surface_stress_averaged_over_directions_N_per_m": 3.5, "outer_atoms_move_out_from_slab_middle_A": {"Au": 0.04}}, "measured": ["The measured work function is 5.13 eV, by ultraviolet photoemission, on a sputter-cleaned sample (Greczynski, arXiv:2405.10919, 2024).", "The measured work function is 5.22 eV, on the (100) face, by photoemission, on a single crystal (quoted by Patra et al., arXiv:1702.08515, 2017).", "The measured work function is 5.16 ± 0.22 eV, on the (110) face (quoted by Patra et al., arXiv:1702.08515, 2017).", "The measured work function is 5.3 ± 0.1 eV, on the (111) face, by ultraviolet photoemission, on a single crystal (Stummo et al., Langmuir, 2023).", "A measured value depends on the face, and on how clean and flat the surface was.", "Measured on Au (Fm-3m): mean surface energy 1.35 J/m².", "Measured on Au (fcc, Fm-3m): mean surface energy 1.4 J/m².", "Measured on Au (fcc, Fm-3m): mean surface energy 1.4 J/m² (solid surface tension).", "Measured: work function 5.26 eV (fcc, single crystal, (111) face).", "Measured: work function 5.31 eV ((111) face).", "Measured: work function 5.555 eV (fcc, (111) face, laser ARPES)."], "structure": {"cell": {"a": 4.124}, "sites": [["Au", "4a", 0, 0, 0]], "relaxed_in": "r²SCAN", "starting_structure": "a measured one from the Crystallography Open Database", "slab": {"atoms": 7, "thickness_A": 16.7, "surface_cell": {"a": 2.92, "b": 2.92, "gamma": 120.0}}}, "ground_state": {"method": "r²SCAN", "program": "dft", "energy_above_hull_meV_per_atom": 0, "magnetic_order": "none"}, "run_times": {"this_property": ["The learned potential PET-OMat, screening and relaxations of candidate slabs, 3 runs (at most 112 atoms): from 20 s (1 face) to 31 s (7 faces) on 16 vCPUs, summing to 76 s.", "r²SCAN relaxation in a fixed cell, 2 runs (169 k-points, cell with vacuum): 26 s (7 atoms, 5 steps) and 31 s (8 atoms, 3 steps) on 4 vCPUs (AMD EPYC).", "r²SCAN relaxation in a fixed cell, 2 runs (cell with vacuum, 4 steps): 26 s (11 atoms, 117 k-points) and 66 s (22 atoms, 65 k-points) on 16 vCPUs (AMD EPYC).", "r²SCAN single point, 6 runs: from 14 s (1 atom, 11,552 k-points) to 86 s (11 atoms, 266 k-points, cell with vacuum) on 4 vCPUs, summing to 3.5 min.", "r²SCAN single point, 2 runs: 17 s (2 atoms, 5,985 k-points) and 37 s (22 atoms, 133 k-points, cell with vacuum) on 16 vCPUs (AMD EPYC).", "Together these used 77 vCPU-minutes.", "These runs were for 4 cuts of its faces together."]}}